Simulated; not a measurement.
{"formula": "GdCrTeO6", "space_group": "P-31c", "property": "electric field gradients and quadrupole couplings", "method": {"name": "r²SCAN+U (U = 1 eV on Cr)", "program": "dft", "known_error": "In our tests on 74 crystals, none a known magnet or with a U, 83 quadrupole couplings lay typically 10% from the measured ones, but small ones can be far off, and in four salts with nearly degenerate d orbitals Fe's Mössbauer splittings were mostly 1.6 to 3 times too large."}, "notes": ["The gradients are for atoms at rest. Vzz is the tensor's principal value of largest size. A coupling is the size of eQVzz/h, for the isotope's tabulated quadrupole moment Q (Stone, IAEA, INDC(NDS)-0833, 2021).", "Spin–orbit coupling is left out, which can move the gradients at and beside Gd and Te. In our tests it moved some heavy elements' by next to nothing, and Bi's in Bi₂Se₃ by over half.", "The gradient at Gd is less sure than the known error says: in our tests on three metals, Gd's was 0.4 to 1.6 times the measured one.", "The gradients are those of the magnetic state, whose order, uneven filling of the orbitals or slight distortion can give a site a gradient or an asymmetry that the structure's symmetry forbids. Where it makes a site's atoms differ, the largest is given. An NQR line leaves out the hyperfine field of that order, which would split it.", "The remaining notes are on the crystal's structure and ground state.", "In our tests on oxides, the gap in r²SCAN with a U missed measured ones by 0.5 eV on average, and was about as often too wide as too narrow.", "r²SCAN+U can choose the wrong magnetic order, or give one to a crystal that really has none."], "caution": "The crystal's structure or ground state is in some doubt; see the notes after the results.", "values": {"sites": {"Gd": {"Vzz_1e21_V_per_m2": -8.54, "asymmetry": 0.0, "isotope": "155Gd", "quadrupole_coupling_size_MHz": 262, "highest_NQR_line_MHz": 131}, "Cr": {"Vzz_1e21_V_per_m2": 0.92, "asymmetry": 0.01, "isotope": "53Cr", "quadrupole_coupling_size_MHz": 3.34, "highest_NQR_line_MHz": 1.67}, "Te": {"Vzz_1e21_V_per_m2": 3.05, "asymmetry": 0.04}, "O": {"Vzz_1e21_V_per_m2": 9.67, "asymmetry": 0.68, "Vzz_axis": "towards a neighbouring Te", "isotope": "17O", "quadrupole_coupling_size_MHz": 5.99, "highest_NQR_line_MHz": 1.67}}}, "structure": {"cell": {"a": 5.137, "c": 9.899}, "sites": [["Gd", "2b", 0, 0, 0], ["Cr", "2c", "1/3", "2/3", 0.25], ["Te", "2d", "2/3", "1/3", 0.25], ["O", "12i", 0.0089, 0.3684, 0.6418]], "relaxed_in": "r²SCAN+U (U = 1 eV on Cr)", "starting_structure": "a calculated one from the Materials Project"}, "ground_state": {"method": "r²SCAN+U", "program": "dft", "energy_above_hull_meV_per_atom": 0, "magnetic_order": "antiferromagnetic"}, "notes_on_the_results": {"notes": ["By Löwdin's projections, O's p orbital along the axis of Vzz holds 1.52 electrons, and the two across it 1.77 each on average. These counts move charge from anions to cations, so they compare only between sites with like neighbours, and to about 0.03 electron. In our tests such counts followed large changes of a gradient, but not always those of about 10%.", "The remaining notes are on the crystal's structure and ground state.", "Learned potentials relaxed some other structures of this formula and put them higher, and DFT didn't calculate them, so one may still be lower."]}, "run_times": {"this_property": ["r²SCAN+U single point with electric field gradients (36 atoms, 128 k-points, spin-polarised): 2.5 min on 16 vCPUs (AMD EPYC).", "r²SCAN+U single point (36 atoms, 128 k-points, spin-polarised): 3.1 min on 16 vCPUs (AMD EPYC).", "Together these used 89 vCPU-minutes."]}}